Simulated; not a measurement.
{"property": "formation energy and charge levels of a defect in a 2D semiconductor or insulator", "host": "monolayer WS₂ (2H) under 2% biaxial tension", "formula": "WS2", "defect": "an adatom of Sb", "symbol": "Sb_ad", "series": ["Adatoms on monolayer WS₂ under 2% biaxial tension, with what is put in changing", "Sb_ad in monolayer WS₂, with the biaxial strain changing"], "method": "Plane-wave PAW DFT in our DFT code, on a free-standing monolayer that repeats only in its plane, with no symmetry and no vibrations. r²SCAN+rVV10 made 93 rough relaxations in a cell of 48 sites at one k-point, from different sites, remade bonds, random moves and net spins, and from the lowest neutral shapes among 120 relaxations in a learned potential. The search had no starts from the learned potential PET-MAD. In 3,051 other cases its starts gave a neutral form over 0.1 eV (4% of a typical gap) below the other first starts' in 1.0%, and such a form of another defect in 2.4%. That test covered only neutral states. r²SCAN+rVV10 relaxed the lowest few at each charge in the main cell of 108 sites at Γ, and HSE06, which has no dispersion here, relaxed the lowest few of those, and each charge's shape at the next. r²SCAN+rVV10 also tried HSE06's lowest. rev-vdW-DF2 relaxed only r²SCAN+rVV10's lowest, or failing that HSE06's. Each of these three functionals has its own lattice, which is strained and held. Forces were brought under 0.025 eV/Å. The charges from −2 to +2 were tried. The screened hybrid is a single point on HSE06's structure. It is r²SCAN with a share of exact exchange that follows the sheet's calculated screening, from 6% at short range to 100% at long range. Spin–orbit coupling is only in the values that name it, which are single points with any moment along the normal. Each listed charge's lowest state in the main cell was tested by our DFT code's search for lower electronic states. A charged cell is corrected to a lone defect by our own form of the dielectric-slab correction (after Komsa and others, Phys. Rev. X 4, 031044), with r²SCAN+rVV10's static polarisabilities and the far atoms' potentials. VASP 6.6.1 repeated r²SCAN+rVV10's structures as single points.", "lab_check_and_known_error": "This kind missed its lab check for levels, sites and ionisation energies, and passed it for the type of doping. The levels were measured by tunnelling in Mo and W dichalcogenides on substrates, while these sheets are free, and are themselves uncertain by 0.1 to 0.35 eV. With spin–orbit shifts added, HSE06's one-electron levels missed 21 measured depths by 0.30 eV on average (14% of the gap, against a mark of 10%), mostly by being shallower, and ordered 87% of clearly different pairs rightly. Its charge transition levels missed 12 by 0.29 eV (15%), the screened hybrid's by 0.27 (14%), and both ordered only 55% rightly. HSE06 had the measured type of doping in 24 of 26 cases, and the site, shape or spin in 10 of 14, some of them measured on thicker crystals, and two hosts' ionisation energies missed by 3% on average. Before doubtful measurements were set aside those were 25 of 29, 10 of 15 and, for three hosts, 6%. No formation energy was checked against a measurement. In r²SCAN+rVV10, and mostly in Mo and W dichalcogenides, a cell about twice as large moved formation energies and levels by 0.02 eV on average (under 1% of the mean energy or gap), though a shallow carrier's can move by 0.2. In that functional VASP repeated 49 formation energies to 0.02 eV on average (0.7% of their mean size), and 99 levels to under 0.01 eV (0.3% of the gap). In 59 cases from across this kind, a search with three times the starts found an HSE06 state that was over 0.1 eV lower (4% of a typical gap) at 10 of 195 charges, by up to 0.85 eV, though at none in a Mo or W dichalcogenide.", "definitions": "A defect counts as named while its guests stay near their sites and no other atom leaves its own by most of a bond. Other defects of the same atoms, such as swaps, weren't searched in full. Charge transition levels are thermodynamic, between the lowest shapes and spins found at each charge, and include the weakly screened energy of charging a sheet in vacuum. Of the band gaps, only the screened hybrid's and G₀W₀'s have that energy too, so a level just beyond another method's edge (a negative depth) can be inside a free sheet's gap. The screened hybrid's depths can be a few tenths of an eV too large, as its gap is mostly wider than G₀W₀'s and lacks spin–orbit coupling. A substrate or a dielectric would narrow the gap, and make donors and acceptors shallower. A carrier spreads over the cell if its mean weight on the outer half of the atoms is over 60% of that on all. A charge that is only such a carrier isn't counted, and a method that doesn't hold a charge has no value for its levels. A defect that is positive at mid-gap acts as a donor, and one that is negative as an acceptor, while a neutral one may still be a deep trap. There two charges are given where a level lies within 0.1 eV, and a neutral defect's spread carrier counts as given up. The screening length is 2π times the in-plane polarisability. One-electron levels are Kohn–Sham eigenvalues above that method's valence band, aligned by the far atoms with no charge correction. They're among the ten bands on either side of the last filled one, less those that spread over the cell. Without spin or spin–orbit coupling each holds two electrons. HSE06's solid reservoirs have r²SCAN+rVV10's cells, which are scaled to its own minimum unless they hold layers, chains or molecules. In a limit that is rich in one of the host's elements, the monolayer sets the other's, and no further compound is considered. A method in which the monolayer is unstable against its elements has no such limits. Heights count from the bent sheet, and nearest atoms are in Å from the defect's middle, with z along the normal. Moments are Hirshfeld's. A small v is a vacancy.", "notes": ["Sb_ad(0) is counted, in r²SCAN+rVV10 and the runs that start from it, with another shape. There: One Sb lies 3.11 Å beyond the sheet's outer plane of atoms, in a hollow, with 3 S at 3.63 Å. No covalent bond's length joins the Sb to the sheet.", "At the charge +2, HSE06 didn't hold a further hole at the defect.", "In HSE06 the level to the charge -1 lies well inside the conduction band, and isn't listed.", "At the charge -2, r²SCAN+rVV10 didn't hold a further electron at the defect."], "host_values": {"lattice_constants_Å": {"HSE06": [3.222], "r²SCAN+rVV10": [3.233], "rev-vdW-DF2": [3.237]}, "bonds_in_HSE06_Å": {"W–S": [2.41]}, "band_gap_eV": {"HSE06": 1.87, "screened hybrid": 2.42, "r²SCAN+rVV10": 1.47, "rev-vdW-DF2": 1.45, "r²SCAN+rVV10 with spin–orbit coupling": 1.43}, "valence_band_from_the_vacuum_eV": {"HSE06": -6.02, "screened hybrid": -6.32, "r²SCAN+rVV10": -5.82, "rev-vdW-DF2": -5.87, "r²SCAN+rVV10 with spin–orbit coupling": -5.79}, "static_screening_length_in_r²SCAN+rVV10_Å": 39.2, "formation_energy_eV_per_formula_unit": {"HSE06": -2.7, "r²SCAN+rVV10": -2.51, "rev-vdW-DF2": -2.45}}, "formation_energy_when_neutral_eV": {"caution": "Some of these results are doubtful; see the notes after them.", "from solid Sb (R-3m)": {"HSE06": 2.47, "r²SCAN+rVV10": 2.56, "rev-vdW-DF2": 2.63}, "notes_on_the_results": {"caution": ["At the charge 0, r²SCAN+rVV10 has another shape or spin than HSE06, and rev-vdW-DF2 starts from that."]}}, "energy_released_as_the_free_neutral_atom_joins_the_sheet_eV": {"HSE06": 0.03, "r²SCAN+rVV10": 0.23, "rev-vdW-DF2": 0.29}, "charge_with_the_Fermi_level_at_mid_gap": {"HSE06": "0", "screened hybrid": "0", "r²SCAN+rVV10": "0", "rev-vdW-DF2": "0"}, "charges_stable_within_the_gap": {"HSE06": [1, 0], "screened hybrid": [1, 0]}, "charge_transition_levels": [{"transition": "(+1/0)", "caution": "Some of these results are doubtful; see the notes after them.", "from_the_vacuum_eV": {"HSE06": -5.56, "screened hybrid": -5.54, "r²SCAN+rVV10": -5.47, "rev-vdW-DF2": -5.49, "r²SCAN+rVV10 with spin–orbit coupling": -5.5, "r²SCAN+rVV10 in VASP": -5.49}, "above_the_valence_band_eV": {"HSE06": 0.46, "screened hybrid": 0.79, "r²SCAN+rVV10": 0.35, "rev-vdW-DF2": 0.37, "r²SCAN+rVV10 with spin–orbit coupling": 0.29}, "below_the_conduction_band_eV": {"HSE06": 1.41, "screened hybrid": 1.64, "r²SCAN+rVV10": 1.12, "rev-vdW-DF2": 1.08, "r²SCAN+rVV10 with spin–orbit coupling": 1.14}, "notes_on_the_results": {"caution": ["At the charge 0, r²SCAN+rVV10 has another shape or spin than HSE06, and rev-vdW-DF2 starts from that."]}}], "agreement_of_the_methods": "HSE06, r²SCAN+rVV10 and rev-vdW-DF2 agree on the sign of the formation energy from the elements, and span 0.16 eV, or 6% of the largest. HSE06, screened hybrid, r²SCAN+rVV10 and rev-vdW-DF2 agree on its charge at mid-gap. From the vacuum, the 4 functionals' (+1/0) levels span 0.09 eV, or 5% of HSE06's gap.", "states": [{"charge": 1, "method": "HSE06", "net_spin_μB": 2, "structure": "One Sb lies 2.44 Å beyond the sheet's outer plane of atoms, in line with a site of S along the normal, with 1 S at 2.49 Å.", "largest_moments_μB": ["Sb 1.76"], "Bader_charges_e": ["Sb +0.65"], "one_electron_levels_in_the_gap_eV": {"HSE06": ["1.72: up, empty, 42% on Sb, 32% on S, 26% on W", "1.19 (×2): down, empty, 72% on Sb, 17% on S, 11% on W"], "r²SCAN+rVV10 with spin–orbit coupling": ["0.58: empty", "0.95: empty", "1.35: empty"]}, "charge_correction_eV": 0.93, "nearest_atoms": ["Sb 0.00 0.00 3.99", "S 0.01 0.00 1.49", "S -3.23 0.00 1.55", "S -1.61 2.81 1.55", "S -1.61 -2.81 1.55", "S 1.63 2.81 1.55", "S 1.64 -2.81 1.55", "S 3.26 0.00 1.55"]}, {"charge": 0, "method": "HSE06", "net_spin_μB": 3, "structure": "One Sb lies 3.65 Å beyond the sheet's outer plane of atoms, in a hollow, with 3 S at 4.10 Å. No covalent bond's length joins the Sb to the sheet.", "largest_moments_μB": ["Sb 2.88"], "Bader_charges_e": ["Sb +0.03"], "one_electron_levels_in_the_gap_eV": {"HSE06": ["0.11: up, filled, 46% on Sb, 30% on W, 24% on S"], "r²SCAN+rVV10 with spin–orbit coupling": ["0.16: filled", "0.25: filled"]}, "nearest_atoms": ["Sb 0.00 0.00 5.19", "S 1.61 0.91 1.54", "S -1.62 0.91 1.54", "S 0.00 -1.88 1.54", "S 0.00 3.70 1.54", "S 3.22 -1.88 1.54", "S -3.23 -1.88 1.54"], "next_states_found": [{"higher_by_eV": {"HSE06": 0.3}, "net_spin_μB": 1, "structure": "One Sb lies 2.41 Å beyond the sheet's outer plane of atoms, in line with a site of S along the normal, with 1 S at 2.43 Å."}]}], "lowest_neutral_shapes_of_the_search": [{"method": "r²SCAN+rVV10, roughly, in the small cell", "above_the_lowest_eV": 0.0, "net_spin_μB": 3, "structure": "One Sb lies 3.10 Å beyond the sheet's outer plane of atoms, in a hollow, with 3 S at 3.61 (×2) and 3.63 Å. No covalent bond's length joins the Sb to the sheet."}, {"method": "r²SCAN+rVV10, roughly, in the small cell", "above_the_lowest_eV": 0.13, "net_spin_μB": 1, "structure": "One Sb lies 2.39 Å beyond the sheet's outer plane of atoms, in line with a site of S along the normal, with 1 S at 2.42 Å."}, {"method": "r²SCAN+rVV10, roughly, in the small cell", "above_the_lowest_eV": 0.44, "net_spin_μB": 1, "structure": "One Sb lies 2.82 Å beyond the sheet's outer plane of atoms, in a hollow, with 3 S at 3.35 and 3.40 (×2) Å. No covalent bond's length joins the Sb to the sheet."}], "run_times": ["r²SCAN+rVV10 single point in our DFT code (48 atoms): 14 s on 4 vCPUs (AMD EPYC).", "r²SCAN+rVV10 rough relaxations of the search, up to eight in turn, in our DFT code, 19 runs (49 atoms): 41 to 6,585 s each on 4 vCPUs (AMD EPYC 9755).", "relaxations with a learned potential, and not DFT (49 atoms): 2 s on one shared H100.", "r²SCAN+rVV10 single point in our DFT code, 5 runs (108 to 109 atoms): 24 to 109 s each on 16 vCPUs (AMD EPYC, AMD EPYC 9755, Intel Xeon 6975P-C).", "r²SCAN+rVV10 relaxation in our DFT code, 9 runs (109 atoms): 78 to 570 s each on 16 vCPUs (AMD EPYC 9755, Intel Xeon 6975P-C, Intel Xeon Platinum 8488C).", "HSE06 single point in our DFT code (108 atoms): 12 s on one H200.", "HSE06 relaxation in our DFT code, 8 runs (109 atoms): 13 to 28 s each on one H100.", "HSE06 search for a lower electronic state in our DFT code, 3 runs (109 atoms): 29 to 45 s each on one H100.", "r²SCAN+rVV10 search for a lower electronic state in our DFT code, 3 runs (109 atoms): 284 to 614 s each on 16 vCPUs (AMD EPYC 9755).", "screened hybrid single point in our DFT code (108 atoms): 218 s on 32 vCPUs (AMD EPYC).", "screened hybrid single point with a search for a lower electronic state in our DFT code, 3 runs (109 atoms): 40 to 75 s each on one H100.", "rev-vdW-DF2 single point in our DFT code (108 atoms): 20 s on 16 vCPUs (AMD EPYC).", "rev-vdW-DF2 relaxation with a search for a lower electronic state in our DFT code, 3 runs (109 atoms): 114 to 205 s each on 16 vCPUs (AMD EPYC 9755).", "r²SCAN+rVV10 spin–orbit single point in our DFT code (108 atoms): 127 s on 32 vCPUs (Intel Xeon).", "r²SCAN+rVV10 spin–orbit single point with a search for a lower electronic state in our DFT code, 3 runs (109 atoms): 23 to 31 s each on one H100."]}